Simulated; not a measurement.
{"fragment": "MoOI", "formula": "MoOI", "face": "Mo(111)", "about": "Part of a network of reactions for the thermal atomic layer deposition of Mo on itself. The slab was cut from the crystal at rev-vdW-DF2's lattice (a = 3.149 Å), and is 9.7 Å thick, with its lowest 50% of atoms held. In rev-vdW-DF2 its surface energy is 8% above that of the lowest face that was tried, (110). In rev-vdW-DF2's tests of this slab with Cl, CO and an adatom, a finer k-mesh than the energies' moved an energy of adsorption by up to 0.03 eV (1.5%), a wider cell (where the site was the same) by 0.010 eV (0.6%), and more held layers by 0.06 eV (3.7%), where the percentages are of those energies' mean size.", "method": "Plane-wave PAW DFT. rev-vdW-DF2 made the structures and vibrations, from starts that learned potentials proposed, and r²SCAN+rVV10, optB88-vdW and RPBE are single points on those structures. optB88-vdW is close kin to rev-vdW-DF2, so their agreement shows little, and RPBE has no dispersion, so it binds large fragments too weakly. A star marks what is adsorbed. Each fragment is alone in its cell on a clean face, where a film that grows is crowded and rough. Energies are electronic, with no zero-point energy unless they say so. The slab is Mo84, with its lowest 42 atoms held, in a cell of 1.20 nm² by 25 Å, with a dipole correction. Its k-mesh is 2×2 shifted for structures and 3×3 shifted for energies, which are extrapolated from a Gaussian smearing of 0.2 eV. Each energy had a search for lower electronic states. rev-vdW-DF2's also tested for a magnet, and the other methods have spin only where it found one. Free molecules and solids were relaxed in rev-vdW-DF2 too, in cells and meshes of their own, and each method has one cutoff for them and the slab. Atoms count as bonded within 1.22 times the sum of their covalent radii plus 0.1 Å, and hollows of different stacking aren't told apart. Wavenumbers are with the slab held still, so by the reduced mass the stretch of a bond to one of its atoms is too low, by up to about half where that atom is much the lighter.", "search": "The learned potential PET-MAD relaxed 112 starts, which were made by docking it at random sites. It then tried 64 changes to the lowest. Another learned potential relaxed 144 more starts. DFT relaxed 3 of the proposed structures.", "known_errors": ["Against 9 binding energies of H, O and small molecules on Ru, Rh and Ir, derived from measurements, the mean absolute error was 0.33 eV (29% of the mean size) in rev-vdW-DF2, 0.49 (43%) in r²SCAN+rVV10, 0.33 (29%) in optB88-vdW and 0.29 (25%) in RPBE. In rev-vdW-DF2, all of them were too strong. RPBE's error is mostly that of NH₃ and two alkanes, which it binds too weakly or not at all. In rev-vdW-DF2, 7 differences between them of over 0.2 eV (0.61 on average) were 25% off, and 100% had the right sign. So rev-vdW-DF2 missed our pass mark (0.2 eV and 25%, with differences under 50% off and 85% right in sign). Trends between faces are barely tested. No measured case had a halogen, a precursor or a large ligand, or was on Mo or a compound.", "In all 26 whole reactions that were checked against tabulated enthalpies (of metal halides, carbonyls and RuO₄), all four methods put the way from the gaseous precursor to the film too far uphill, by a mean 1.6 to 1.9 eV a molecule (47% to 57% of the mean size). Their spread doesn't show this error, and how it's shared among the steps is unknown.", "A random 75 early fragments were searched again, about three times as hard and from another seed. In rev-vdW-DF2 that found a state over 0.1 eV lower (3% of a mean formation energy) in 6 of them, by at most 0.8 eV. The larger ones among them had had about 50 to 65 starts on PET-MAD, where later ones have 112."], "first_starts_that_became_something_else_on_PET-MAD": {"MoO* + I*": 26, "Mo* + I* + O*": 2, "MoI* + O*": 2}, "adsorption_energy_eV": {"reaction": "MoOI(g) → MoOI*", "unpaired_electrons_in_the_gas": 3, "rev-vdW-DF2": -7.36, "r²SCAN+rVV10": -7.44, "optB88-vdW": -7.17, "RPBE": -5.9, "range": "1.54 eV, 22% of their mean size (0.27 eV without RPBE)", "signs": "agree"}, "formation_energy_eV": {"reaction": "Mo(solid) + HI(g) + H2O(g) → MoOI* + 1.5 H2(g)", "rev-vdW-DF2": -3.92, "r²SCAN+rVV10": -4.21, "optB88-vdW": -4.01, "RPBE": -3.19, "range": "1.02 eV, 27% of their mean size (0.29 eV without RPBE)", "signs": "agree"}, "desorption": {"about": "Whole, by detailed balance with an ideal gas, assuming that every collision sticks with no barrier, on 15 sites a nm². It may react sooner. The adsorbate's atoms vibrate harmonically on a rigid slab, with imaginary modes and those under 50 cm⁻¹ raised to that, which understates the entropy of what is loosely bound.", "°C": [200, 300, 400], "rev-vdW-DF2_zero_point_change_on_adsorbing_eV": 0.03, "free_energy_of_adsorption_at_10_Pa_eV": {"rev-vdW-DF2": [-5.88, -5.58, -5.29], "r²SCAN+rVV10": [-5.96, -5.67, -5.37], "optB88-vdW": [-5.69, -5.4, -5.1], "RPBE": [-4.42, -4.12, -3.83]}, "log10_rate_constant_per_s": {"rev-vdW-DF2": [-58.9, -45.4, -36.0], "r²SCAN+rVV10": [-59.8, -46.1, -36.6], "optB88-vdW": [-56.9, -43.8, -34.6], "RPBE": [-43.3, -32.6, -25.0], "range": [16.5, 13.5, 11.6], "range_without_RPBE": [2.9, 2.3, 2.0]}}, "in_rev-vdW-DF2": {"bonded": "Mo to 7 Mo; I to 3 Mo; O to 1 Mo", "bonds_to_the_slab_Å": {"Mo1–Mo(s)": [2.51, 2.72, 2.73, 2.76, 3.03, 3.07, 3.12], "I2–Mo(s)": [2.86, 2.92, 3.35], "O3–Mo(s)": [1.94]}, "own_bonds_Å": {"Mo1–I2": 2.91, "Mo1–O3": 1.92}, "bader_charge_e": -0.92, "bader_charges_e": {"Mo1": 0.51, "I2": -0.42, "O3": -1.0}, "work_function_eV": {"clean": 4.27, "with_it": 4.41}, "d_band_centre_of_the_bonded_atoms_when_clean_eV": -0.16, "largest_move_of_a_slab_atom_Å": 0.17, "wavenumbers_cm-1": "46 55 107 111 153 171 176 381 610", "poses_and_their_eV_above_it_on_the_structures_mesh": [["Mo to 7 Mo; I to 3 Mo; O to 1 Mo", 0.0], ["Mo to 7 Mo; I to 3 Mo; O to 2 Mo", 0.08], ["Mo to 7 Mo; I to 1 Mo; O to 1 Mo", 0.23]], "structure_Å": "Mo1 0.00 0.00 0.97; I2 1.37 -2.29 2.12; O3 -0.63 1.57 1.87; Mo(s) -0.01 -0.01 -1.55; Mo(s) 1.68 1.90 -0.69; Mo(s) -2.54 0.46 -0.70; Mo(s) 0.84 -2.52 -0.69; Mo(s) -1.72 -1.97 0.06; Mo(s) -0.90 2.44 0.16; Mo(s) 2.53 -0.52 0.11; Mo(s) 1.66 -4.92 0.05"}, "run_times": ["a search for a fragment's poses with the learned potential PET-MAD (87 atoms): 423 s on 16 vCPUs (Intel Xeon).", "relaxations with a learned potential, and not DFT (87 atoms): 20 s on one shared H100.", "rev-vdW-DF2 relaxation of a slab, 4 runs (84 to 87 atoms): 71 to 502 s each on 16 vCPUs (Intel Xeon).", "rev-vdW-DF2 single point on a slab, with a search for lower electronic states, 4 runs (84 to 87 atoms): 55 to 1,043 s each on 16 vCPUs (AMD EPYC, Intel Xeon).", "r²SCAN+rVV10 single point on a slab, with a search for lower electronic states, 2 runs (84 to 87 atoms): 183 to 664 s each on 16 vCPUs (AMD EPYC, Intel Xeon).", "optB88-vdW single point on a slab, with a search for lower electronic states, 2 runs (84 to 87 atoms): 81 to 114 s each on 16 vCPUs (Intel Xeon).", "RPBE single point on a slab, with a search for lower electronic states, 2 runs (84 to 87 atoms): 168 to 190 s each on 16 vCPUs (Intel Xeon).", "rev-vdW-DF2 force constants of an adsorbate by finite differences in the DFT code (87 atoms): 1,397 s on 16 vCPUs (Intel Xeon)."]}